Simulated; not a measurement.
{"formula": "NiPt6Cu2", "space_group": "Fmmm", "property": "altermagnetism and spin splitting", "method": {"name": "r²SCAN", "program": "dft", "known_error": "Its classing of a given order agreed with a second analysis for all 137 antiferromagnets in our tests, so it is as sure as the calculated order and structure."}, "notes": ["The values leave out spin–orbit coupling.", "The remaining notes are on the crystal's structure and ground state.", "r²SCAN can give a metal moments that are too large, or that the real one lacks, and can choose the wrong order."], "values": {"is_altermagnet": false, "largest_spin_moment_within_a_sphere_μB": 1.14}, "structure": {"cell": {"a": 3.879, "b": 11.196, "c": 11.61}, "sites": [["Ni", "4a", 0, 0, 0], ["Pt", "8h", 0, 0.3425, 0], ["Pt", "16m", 0, 0.1589, 0.1661], ["Cu", "8i", 0, 0, 0.3321]], "relaxed_in": "r²SCAN", "starting_structure": "a calculated one from the Alexandria database"}, "ground_state": {"method": "r²SCAN", "program": "dft", "energy_above_hull_meV_per_atom": 34, "magnetic_order": "antiferromagnetic"}, "notes_on_the_results": {"notes": ["In the calculated order, spins are parallel out to 3.88 Å, and opposed in all of the Ni–Ni pairs at 5.92 Å and in none at 6.12 Å. The real crystal's pattern can be another.", "It isn't an altermagnet, since a translation takes one spin's atoms to the other's, which makes the two spins' bands the same at every k-point. None of the orders that were searched is one."]}}